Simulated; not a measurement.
{"material": "amorphous SiO₂/largely crystalline HfO₂ with an oxide layer of 75% Th and 25% B", "family": "dipole layers between amorphous silica and largely crystalline hafnia", "design": {"dopant": "B", "codopant": "Th", "share": 75}, "added_cations_1e14_per_cm2": {"B": 1.81, "Th": 5.44}, "method": "Learned potentials made this structure. NEP89 quenched the two films, and PET-MAD relaxed them, and then, with every mass set to 25 u, melted the middle of the stack at 5000 K, held it at 3200 K for 4.5 ps, cooled it to 1400 K in 9 ps and then to 100 K, and relaxed it. r²SCAN at 500 eV (PAW, Γ point, dipole correction) then relaxed it for up to 12 steps, towards 0.12 eV/Å. Atoms tagged 0 stayed where the potentials put them, and those tagged 2 moved as one body. The undoped stacks' and crystalline oxides' values were calculated beforehand in the DFT code, with the same PAW files. A threshold shift is the vacuum step of a blank, which is the same stack with a layer of HfO₂, less this stack's.", "check_against_measurements": "This method missed its check: for six elements, differences between mean shifts were 0.32 V off, where 0.25 was allowed and predicting no change gives 0.44. That supports a large change's direction, and not its size. The other quantities are unchecked. No measured shift was compared for B. No measured shift was compared for Th.", "limits": "There is no silicon channel, gate metal or fixed charge, and the layer was put at the interface by hand. The potentials have no explicit long-range electrostatics. PET-MAD's energies favour large dipoles more than r²SCAN's do, so it probably exaggerates differences between layers. The slab's free faces can set its gap. The melt's height is fixed by an assumed volume for each oxide, which the added thickness mostly repeats.", "note": "This is one small glass. Its step scatters from glass to glass by 0.6 to 1.2 V, depending on the layer, so only the mean of many is a prediction. A state's shares are as the DFT code divides it among the atoms, and another division would give other shares.", "zero_of_the_shifts": "The blank only adds HfO₂ to HfO₂, which should shift nothing, yet its vacuum step lies 0.26 ± 0.05 V from that of the stack with no layer, for an unknown cause. So the zero of these shifts is unsure by about that much, and those from the blank were mostly more negative than the measured ones.", "threshold_shift_of_all_cells_V": {"mean": -0.376, "standard_error": 0.064, "cells": 128, "mean_from_the_stack_with_no_layer": -0.111}, "r2SCAN": {"vacuum_step_hafnia_less_silica_eV": -1.691, "slab_gap_eV": 4.299, "highest_filled_state_shares": {"Si": 0.03, "O": 0.94, "Hf": 0.0, "Th": 0.03, "B": 0.0}, "lowest_empty_state_shares": {"Si": 0.0, "O": 0.39, "Hf": 0.59, "Th": 0.02, "B": 0.0}, "threshold_shift_V": -0.222, "largest_force_left_eV_per_angstrom": 0.43, "dopants": {"B": {"effective_coordination_number": 2.95, "oxygen_bond_angstrom": 1.369, "share_of_its_oxygens_on_Si": 0.0, "share_of_its_oxygens_on_Hf": 0.67}, "Th": {"effective_coordination_number": 5.16, "oxygen_bond_angstrom": 2.329, "share_of_its_oxygens_on_Si": 0.5, "share_of_its_oxygens_on_Hf": 0.46}}, "Si_O_Si_bridges": 41, "oxygens_on_one_Si": 14, "O_O_bonds": 0}, "structure_from_the_learned_potentials": {"cell_angstrom": [10.5, 10.5, 30.0], "elements": "Si Si O O O O Si Si O Si Si Si O O Si O O O O O Si Si Si O Si Si O O Si Si O Si O O O O O Si Si O O O O O O O O O O O Si O Si O O O Si O O O Si O O O O O O O O Si Si O O O O O O O O Hf Hf O Hf Hf O O Hf O O Hf Hf O O O Hf O O O O O O O Hf O O Hf Hf Hf Hf O O Hf Hf O O O Hf Hf O O O O O O Hf O O Hf Hf O O O O Hf O O Hf O O O Hf O Hf O O O O O O O Th Th O O O Th B B O Th O O Th O Th O O", "tags": "01010001011101111101010101100000111011110001101110110101101000011001101012222211222222211221121212121111111222211221222111212212121221111122111111111111111111111111111", "positions_angstrom": [[0.085, 1.847, 6.563], [1.036, 8.112, 9.565], [5.733, 1.923, 9.226], [8.95, 3.092, 12.426], [9.48, 2.924, 5.932], [9.494, 8.159, 6.503], [8.336, 3.964, 6.559], [1.037, 9.541, 12.368], [6.788, 7.422, 6.273], [3.758, 3.308, 11.861], [6.845, 1.977, 10.383], [3.481, 0.625, 13.452], [6.843, 3.628, 5.984], [3.532, 7.057, 12.299], [4.898, 7.382, 11.447], [5.153, 3.724, 12.614], [5.615, 5.946, 11.205], [7.761, 9.932, 13.206], [8.656, 5.58, 6.454], [9.481, 9.38, 16.583], [0.212, 9.227, 6.854], [0.426, 4.796, 13.892], [4.4, 2.756, 8.83], [4.235, 5.652, 14.386], [8.275, 7.118, 6.935], [8.822, 6.919, 9.973], [1.373, 8.854, 10.945], [4.267, 8.167, 5.492], [3.259, 9.254, 6.242], [3.869, 7.798, 8.61], [1.657, 8.867, 6.131], [5.261, 3.991, 6.245], [9.441, 2.644, 16.149], [8.552, 5.432, 10.613], [5.804, 8.544, 12.194], [4.216, 2.88, 5.62], [3.333, 1.208, 14.97], [6.305, 10.077, 12.535], [6.347, 4.687, 11.975], [3.762, 3.277, 10.231], [1.594, 2.156, 6.014], [10.28, 0.24, 6.367], [2.362, 7.375, 9.038], [4.669, 8.022, 9.987], [2.508, 9.91, 13.051], [8.092, 7.309, 8.555], [8.327, 1.668, 9.789], [3.357, 1.826, 12.373], [6.868, 3.519, 10.918], [3.715, 9.208, 7.812], [9.443, 4.292, 11.418], [8.389, 7.933, 11.136], [5.203, 6.975, 6.171], [7.334, 5.39, 13.023], [8.313, 3.641, 8.139], [0.546, 0.489, 15.023], [0.478, 9.827, 16.193], [0.012, 2.103, 8.165], [10.424, 6.958, 9.723], [4.516, 6.73, 7.611], [3.172, 1.799, 6.291], [5.078, 5.465, 5.545], [3.427, 1.845, 7.902], [10.423, 5.19, 12.377], [10.145, 3.542, 10.17], [3.462, 0.288, 5.735], [4.916, 3.97, 7.857], [5.102, 0.132, 13.591], [6.441, 0.795, 11.449], [9.313, 2.744, 9.033], [3.104, 5.807, 13.272], [0.502, 9.185, 8.473], [0.401, 7.755, 18.555], [4.372, 4.351, 22.696], [1.895, 2.596, 24.453], [4.704, 6.101, 24.507], [9.954, 2.594, 24.508], [1.895, 6.098, 24.454], [6.976, 5.722, 16.146], [1.612, 4.246, 20.426], [3.261, 9.598, 22.98], [7.144, 9.599, 24.452], [5.849, 7.847, 24.082], [0.597, 4.343, 24.083], [4.371, 0.849, 22.696], [1.844, 7.848, 22.495], [0.596, 7.844, 24.082], [2.971, 0.966, 18.9], [4.378, 9.602, 16.937], [0.6, 0.844, 24.083], [8.512, 9.597, 22.98], [3.048, 2.589, 20.897], [5.835, 2.633, 20.466], [9.624, 0.845, 22.695], [4.317, 2.615, 19.187], [7.094, 7.844, 22.495], [2.884, 7.78, 18.784], [1.895, 9.596, 24.453], [7.861, 9.634, 20.901], [7.146, 6.1, 24.455], [0.632, 2.59, 19.962], [2.989, 9.549, 20.773], [1.61, 0.914, 20.378], [8.266, 4.638, 18.636], [8.374, 0.696, 18.723], [1.582, 7.878, 20.315], [9.51, 6.285, 18.998], [3.26, 6.1, 22.981], [5.846, 0.847, 24.083], [4.703, 9.597, 24.507], [7.142, 2.596, 24.452], [4.32, 6.127, 19.283], [9.561, 9.65, 18.569], [9.954, 6.095, 24.505], [1.844, 4.347, 22.497], [5.558, 0.574, 18.992], [8.511, 2.594, 22.981], [8.511, 6.095, 22.98], [4.701, 2.6, 24.508], [5.479, 4.398, 18.662], [2.988, 4.346, 18.996], [4.054, 6.254, 17.227], [9.622, 4.343, 22.696], [8.281, 2.662, 20.866], [3.261, 2.599, 22.98], [7.094, 0.846, 22.496], [1.461, 8.566, 15.959], [5.846, 4.348, 24.084], [8.768, 4.635, 16.622], [7.091, 4.349, 22.497], [0.519, 5.98, 20.369], [1.844, 0.849, 22.495], [9.622, 7.846, 22.693], [7.043, 4.308, 20.271], [7.742, 1.086, 15.412], [5.862, 5.986, 20.594], [7.217, 1.014, 20.3], [0.821, 0.249, 17.54], [4.372, 7.849, 22.694], [9.954, 9.595, 24.507], [4.073, 9.616, 18.907], [3.013, 6.193, 20.859], [7.023, 7.764, 20.459], [8.347, 6.102, 20.802], [7.509, 7.859, 15.213], [0.423, 9.745, 20.211], [5.368, 8.138, 19.404], [2.768, 4.494, 12.343], [0.749, 3.225, 14.198], [2.511, 4.217, 16.192], [8.564, 7.454, 13.28], [5.478, 0.67, 16.156], [4.412, 2.373, 17.097], [8.355, 8.007, 18.999], [7.166, 3.132, 16.431], [1.776, 6.565, 16.763], [8.12, 2.216, 16.066], [7.719, 6.912, 16.131], [9.755, 5.344, 14.876], [9.418, 1.261, 13.54], [8.842, 6.732, 16.912], [0.024, 8.61, 13.238], [1.586, 2.312, 16.225], [1.67, 5.913, 14.121], [4.959, 4.563, 16.171], [0.285, 0.461, 12.122], [0.144, 5.089, 17.612]]}, "structure_after_r2SCAN": {"cell_angstrom": [10.5, 10.5, 30.0], "elements": "Si Si O O O O Si Si O Si Si Si O O Si O O O O O Si Si Si O Si Si O O Si Si O Si O O O O O Si Si O O O O O O O O O O O Si O Si O O O Si O O O Si O O O O O O O O Si Si O O O O O O O O Hf Hf O Hf Hf O O Hf O O Hf Hf O O O Hf O O O O O O O Hf O O Hf Hf Hf Hf O O Hf Hf O O O Hf Hf O O O O O O Hf O O Hf Hf O O O O Hf O O Hf O O O Hf O Hf O O O O O O O Th Th O O O Th B B O Th O O Th O Th O O", "tags": "01010001011101111101010101100000111011110001101110110101101000011001101012222211222222211221121212121111111222211221222111212212121221111122111111111111111111111111111", "positions_angstrom": [[0.085, 1.847, 6.563], [1.077, 8.168, 9.593], [5.733, 1.923, 9.226], [8.845, 3.149, 12.375], [9.48, 2.924, 5.932], [9.494, 8.159, 6.503], [8.336, 3.964, 6.559], [1.055, 9.658, 12.335], [6.788, 7.422, 6.273], [3.711, 3.337, 11.826], [6.832, 2.036, 10.39], [3.472, 0.74, 13.496], [6.843, 3.628, 5.984], [3.429, 7.141, 12.203], [4.85, 7.443, 11.434], [5.097, 3.747, 12.589], [5.577, 6.007, 11.251], [7.685, 9.94, 13.182], [8.656, 5.58, 6.454], [8.909, 9.844, 16.599], [0.212, 9.227, 6.854], [0.37, 4.851, 13.97], [4.4, 2.756, 8.83], [4.168, 5.714, 14.242], [8.275, 7.118, 6.935], [8.825, 7.025, 9.963], [1.486, 8.957, 10.928], [4.267, 8.167, 5.492], [3.259, 9.254, 6.242], [3.869, 7.798, 8.61], [1.657, 8.867, 6.131], [5.261, 3.991, 6.245], [9.352, 2.899, 16.367], [8.514, 5.585, 10.678], [5.728, 8.611, 12.196], [4.216, 2.88, 5.62], [3.287, 1.479, 14.933], [6.208, 10.151, 12.555], [6.292, 4.722, 11.992], [3.747, 3.314, 10.2], [1.594, 2.156, 6.014], [10.28, 0.24, 6.367], [2.362, 7.375, 9.038], [4.691, 8.055, 9.958], [2.456, 10.016, 13.161], [8.092, 7.309, 8.555], [8.324, 1.695, 9.817], [3.305, 1.86, 12.328], [6.827, 3.599, 10.88], [3.715, 9.208, 7.812], [9.348, 4.369, 11.432], [8.314, 8.12, 11.011], [5.203, 6.975, 6.171], [7.298, 5.4, 13.04], [8.313, 3.641, 8.139], [0.258, 0.602, 15.048], [-0.013, 10.009, 16.256], [0.012, 2.103, 8.165], [10.44, 7.048, 9.838], [4.516, 6.73, 7.611], [3.172, 1.799, 6.291], [5.078, 5.465, 5.545], [3.427, 1.845, 7.902], [10.2, 5.287, 12.529], [10.07, 3.65, 10.162], [3.462, 0.288, 5.735], [4.916, 3.97, 7.857], [5.054, 0.219, 13.593], [6.442, 0.886, 11.492], [9.313, 2.744, 9.033], [3.016, 5.874, 13.149], [0.502, 9.185, 8.473], [-0.374, 8.426, 18.714], [3.682, 5.019, 22.571], [1.206, 3.264, 24.328], [4.015, 6.768, 24.382], [9.264, 3.261, 24.383], [1.206, 6.766, 24.329], [6.916, 5.895, 16.154], [0.87, 4.91, 20.188], [2.572, 10.265, 22.855], [6.455, 10.267, 24.327], [5.16, 8.514, 23.957], [-0.092, 5.011, 23.958], [3.682, 1.516, 22.571], [1.154, 8.516, 22.37], [-0.093, 8.512, 23.957], [2.275, 1.741, 18.623], [4.062, 10.224, 16.915], [-0.09, 1.512, 23.958], [7.823, 10.264, 22.855], [2.361, 3.228, 20.758], [5.159, 3.27, 20.436], [8.934, 1.513, 22.57], [3.687, 3.265, 19.12], [6.405, 8.512, 22.37], [2.212, 8.374, 18.653], [1.206, 10.264, 24.328], [7.284, 10.271, 20.72], [6.456, 6.767, 24.33], [-0.087, 3.199, 19.922], [2.287, 10.259, 20.627], [0.945, 1.572, 20.245], [7.743, 5.138, 18.704], [7.343, 1.058, 18.353], [0.932, 8.528, 20.248], [8.912, 6.857, 19.079], [2.571, 6.768, 22.856], [5.157, 1.515, 23.958], [4.014, 10.265, 24.382], [6.452, 3.264, 24.327], [3.657, 6.816, 19.168], [8.868, 10.125, 18.55], [9.265, 6.762, 24.38], [1.155, 5.015, 22.372], [4.789, 1.164, 19.117], [7.821, 3.262, 22.856], [7.822, 6.763, 22.855], [4.012, 3.268, 24.383], [4.937, 5.017, 18.607], [2.431, 5.04, 18.936], [3.537, 6.741, 17.066], [8.932, 5.011, 22.571], [7.603, 3.237, 20.716], [2.572, 3.267, 22.855], [6.404, 1.514, 22.371], [0.774, 8.625, 16.008], [5.157, 5.016, 23.959], [8.606, 4.809, 16.891], [6.402, 5.016, 22.372], [-0.162, 6.68, 20.53], [1.155, 1.517, 22.37], [8.933, 8.514, 22.568], [6.372, 4.939, 20.203], [7.691, 1.479, 15.242], [5.191, 6.652, 20.48], [6.518, 1.623, 20.197], [0.448, 0.37, 17.583], [3.683, 8.517, 22.569], [9.264, 10.262, 24.382], [3.309, 10.214, 18.724], [2.363, 6.898, 20.74], [6.319, 8.41, 20.326], [7.64, 6.768, 20.734], [7.552, 7.913, 15.056], [-0.319, 10.488, 20.181], [4.64, 8.827, 19.356], [2.703, 4.542, 12.254], [0.649, 3.275, 14.146], [2.167, 4.45, 16.221], [8.51, 7.527, 13.094], [5.587, 1.15, 16.58], [4.258, 2.88, 17.086], [7.573, 8.493, 18.776], [7.06, 3.333, 16.516], [1.236, 6.588, 16.625], [8.078, 2.495, 16.031], [7.696, 7.045, 16.041], [9.976, 5.425, 15.232], [9.267, 1.232, 13.357], [8.784, 6.942, 16.911], [-0.025, 8.712, 13.116], [1.509, 2.354, 16.138], [1.608, 6.001, 14.024], [4.724, 5.042, 16.227], [0.306, 0.566, 12.034], [-0.183, 5.41, 18.194]]}, "run_times": ["melt and quench of 2 cells with the learned potential PET-MAD, 64 runs (167 atoms): 2,367 to 5,486 s each on 4 vCPUs (AMD EPYC, Intel Xeon).", "r²SCAN relaxation, 128 runs (167 atoms): 151 to 1,305 s each on 16 vCPUs (AMD EPYC, Intel Xeon).", "HSE06 single point, 4 runs (167 atoms): 779 to 1,494 s each on 16 vCPUs (AMD EPYC, Intel Xeon)."]}